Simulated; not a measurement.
{"formula": "C8H24MnN2Se10Sn4", "space_group": "I-4", "property": "Mössbauer parameters", "of": {"nucleus": "119Sn"}, "method": {"name": "r²SCAN+rVV10", "program": "dft", "known_error": "In our tests its isomer shifts missed 27 measured ones by 0.12 mm/s on average, and its splittings were typically a quarter off, and too large for tin(II)."}, "notes": ["The parameters are for atoms at rest. Velocities are for the γ ray of 23.87 keV. The splitting has the sign of eQVzz, for the excited level's tabulated quadrupole moment Q of −132 mb (Stone, IAEA, INDC(NDS)-0833, 2021).", "The hyperfine field rests on the calculated magnetic order, leaves out its orbital and dipolar parts, and isn't given as a value. At Sb in Pd₂MnSb it was 15% too large (Phys. Rev. C 13, OSTI 7362589).", "The isomer shift is against CaSnO₃ or SnO₂, from the density at the nucleus by a straight line that is fitted to the measured shifts of 27 sites. How well it ranks similar crystals hasn't been tested.", "Spin–orbit coupling is left out, which can move the gradients at and beside Sn. In our tests it moved some heavy elements' by next to nothing, and Bi's in Bi₂Se₃ by over half.", "The gradients are those of the magnetic state, whose order, uneven filling of the orbitals or slight distortion can give a site a gradient or an asymmetry that the structure's symmetry forbids.", "The remaining notes are on the crystal's structure and ground state.", "Without a U, the gap in r²SCAN+rVV10 of a compound with moments on an open d shell can be several times too narrow.", "r²SCAN+rVV10 can choose the wrong magnetic order, or give one to a crystal that really has none."], "structure": {"cell": {"a": 9.835, "c": 15.335}, "sites": [["N", "2a", 0, 0, 0], ["N", "2c", 0, 0.5, 0.25], ["H", "8g", 0.0284, 0.149, 0.0961], ["H", "8g", 0.0512, 0.3611, 0.1517], ["H", "8g", 0.0585, 0.7046, 0.2355], ["H", "8g", 0.0699, 0.1353, 0.9028], ["H", "8g", 0.0908, 0.3752, 0.3453], ["H", "8g", 0.095, 0.8087, 0.0143], ["Mn", "2b", 0, 0, 0.5], ["Sn", "8g", 0.0829, 0.3117, 0.6567], ["C", "8g", 0.0361, 0.6182, 0.1934], ["C", "8g", 0.0549, 0.8887, 0.0562], ["Se", "4f", 0, 0.5, 0.5547], ["Se", "8g", 0.1101, 0.7832, 0.7485], ["Se", "8g", 0.1293, 0.8069, 0.4292]], "relaxed_in": "r²SCAN+rVV10", "starting_structure": "a measured one from the Crystallography Open Database"}, "values": {"sites": {"Sn": {"isomer_shift_mm_per_s": 1.55, "quadrupole_splitting_mm_per_s": 0.61, "Vzz_1e21_V_per_m2": -7.24, "asymmetry": 0.31, "Vzz_axis": "towards a neighbouring Se", "contact_hyperfine_field_T": null}}}, "ground_state": {"method": "r²SCAN+rVV10", "program": "dft", "energy_above_hull_meV_per_atom": 66, "magnetic_order": "antiferromagnetic"}, "notes_on_the_results": {"notes": ["At Sn the calculation gives a contact hyperfine field of size 5.7 to 9.2 T.", "By Löwdin's projections, Sn's valence shell holds 1.25 s and 2.08 p electrons, of which the p orbital along the axis of Vzz holds 0.71 electrons, and the two across it 0.69 each on average. These counts move charge from anions to cations, so they compare only between sites with like neighbours, and to about 0.03 electron. In our tests an imbalance of under 0.2 electron followed the gradient poorly. In a few test crystals an s electron was worth about +3.6 mm/s of shift, and a p electron −0.4.", "The remaining notes are on the crystal's structure and ground state.", "The spins lie 9.8 Å or more apart and hardly couple, so they would be paramagnetic at all but the lowest temperatures."]}, "run_times": {"this_property": ["r²SCAN+rVV10 single point with electric field gradients (98 atoms, 32 k-points, spin-polarised): 3.7 min on 16 vCPUs (AMD EPYC).", "r²SCAN+rVV10 single point (98 atoms, 32 k-points, spin-polarised): 5.7 min on 16 vCPUs (AMD EPYC).", "Together these used 2.5 vCPU-hours."]}}